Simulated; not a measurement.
{"formula": "YNiO3", "space_group": "Pnma", "property": "pair of antisites", "of": {"defect": "Ni and Y on each other's sites", "charge": 0}, "method": {"name": "r²SCAN+U (U = 2.4 eV on Ni) supercell, relaxed in a fixed cell", "program": "dft", "known_error": "It wasn't checked against measurement; in seven tests a larger cell changed it by up to 0.34 eV, and may change it by more where the two atoms aren't neighbours or leave their sites."}, "notes": ["The remaining notes are on the crystal's structure and ground state.", "r²SCAN+U can choose the wrong magnetic order, or give one to a crystal that really has none."], "caution": "The crystal's structure or ground state is in some doubt; see the notes after the results.", "structure": {"cell": {"a": 5.532, "b": 7.405, "c": 5.182}, "sites": [["Y", "4c", 0.0742, 0.25, 0.4807], ["Ni", "4a", 0, 0, 0], ["O", "4c", 0.4717, 0.25, 0.5997], ["O", "8d", 0.1953, 0.5501, 0.6966]], "relaxed_in": "r²SCAN+U (U = 2.4 eV on Ni)", "starting_structure": "a calculated one from the Materials Project"}, "values": {"energy_to_exchange_two_nearby_atoms_eV": null}, "ground_state": {"method": "r²SCAN+U", "program": "dft", "energy_above_hull_meV_per_atom": 0, "magnetic_order": "ferromagnetic"}, "notes_on_the_results": {"notes": ["Its energy isn't settled. It changes the moments of atoms over 5.0 Å away by up to 0.4 μB, so the supercell has left the crystal's magnetic state. In a supercell of 80 atoms that repeats every 10.4 Å, the calculation gave 3.05 eV for the exchange of Ni–Y (3.00 Å). The swap is set against the supercell relaxed without it, which lies 0.19 eV under the undistorted crystal. The cell's net moment changed by −4.00 μB. A lone swap's energy in this crystal may be very different, so nothing here counts as a value. A learned potential (PET-OMat) gave DFT its first guess.", "The remaining notes are on the crystal's structure and ground state.", "The crystal comes out as a metal with its U, which suits insulators: a U favours moments, and an order of charges or orbitals that would open a gap can be missed."]}, "run_times": {"this_property": ["The learned potential PET-OMat, relaxations of a supercell with an antisite pair (80 atoms, 3 defect positions): 42 s on 16 vCPUs (AMD EPYC).", "r²SCAN+U relaxation in a fixed cell, 5 runs (80 atoms, 3×3×3 k-mesh, spin-polarised): from 4.4 min (4 steps) to 6.5 min (8 steps) on 16 vCPUs (AMD EPYC), summing to 25 min.", "r²SCAN+U single point, 4 runs (spin-polarised): from 35 s (20 atoms, 768 k-points) to 3.0 min (80 atoms, 3×3×3 k-mesh) on 16 vCPUs (AMD EPYC), summing to 9.3 min.", "r²SCAN+U single point (20 atoms, 108 k-points, spin-polarised): 27 s on 4 vCPUs (AMD EPYC).", "r²SCAN+U single point, 3 runs (80 atoms, 192 k-points, spin-polarised): 8.3 to 15 min each on 32 vCPUs, summing to 36 min.", "Together these used 28 vCPU-hours.", "Its runs, timed or not, include those on the perfect crystal."]}}